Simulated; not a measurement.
{"formula": "Sr3CaZn2", "space_group": "P4mm", "property": "plasma frequency and Fermi velocity", "method": {"name": "r²SCAN", "program": "The DFT code and BoltzTraP2 26.3.1", "known_error": "In our tests on 28 metals, its plasma frequencies missed the measured ones by 13% in the median and were mostly too high, most of all in the magnets Fe and FeSn, at 1.7 and 2.6 times the measured."}, "notes": ["BoltzTraP2 interpolated the bands from 637 irreducible k-points. The sums over the Fermi surface are at 300 K, without spin–orbit coupling. The plasma frequency is Drude's, unscreened. All electrons are taken to have one mean free path λ, which isn't calculated. Correlations that make electrons heavier are left out.", "These are the figures of the magnetic order that is given, and can change much with that order."], "values": {"plasma_frequency_eV": 3.14, "rms_fermi_velocity_1e5_m_per_s": 5.22, "resistivity_times_mean_free_path_1e-16_ohm_m2": 28.8, "lowest_plasma_frequency_eV": 2.25, "highest_plasma_frequency_eV": 3.5, "resistivity_times_mean_free_path_along_best_axis_1e-16_ohm_m2": 23.1, "resistivity_times_mean_free_path_along_worst_axis_1e-16_ohm_m2": 57.3, "spin_polarisation_of_current_percent": 1}, "structure": {"cell": {"a": 3.901, "c": 14.055}, "sites": [["Sr", "1a", 0, 0, 0], ["Sr", "1a", 0, 0, 0.2672], ["Sr", "1b", 0.5, 0.5, 0.5174], ["Ca", "1b", 0.5, 0.5, 0.7721], ["Zn", "1a", 0, 0, 0.6564], ["Zn", "1b", 0.5, 0.5, 0.1333]], "relaxed_in": "r²SCAN", "starting_structure": "a calculated one from the Open Quantum Materials Database"}, "ground_state": {"method": "r²SCAN", "program": "dft", "energy_above_hull_meV_per_atom": null, "magnetic_order": "ferrimagnetic", "kind_of_order_is_decided_in_this_method": false}, "notes_on_the_results": {"notes": ["The plasma frequency is 3.50 eV in the ab plane and 2.25 along c, with a root mean square of 3.14.", "The resistivity times λ is 23.1 × 10⁻¹⁶ Ω m² in the ab plane and 57.3 along c, with a harmonic mean of 28.8.", "The mean plasma frequency is 2.23 eV for the spin of the positive moments and 2.21 eV for the spin of the negative moments, which add in squares. In these sums the two spins have 0.23 and 0.27 states per eV and atom, with root-mean-square velocities of 5.47 and 5.00 × 10⁵ m/s. With one relaxation time, the current's spin polarisation is 1%, in favour of the spin of the positive moments.", "The remaining notes are on the crystal's structure and ground state.", "The magnetic order is undecided, since the lowest states are too close to rank with confidence. The spin density's absolute value adds up to 0.95 μB per formula unit, and the moments within atomic spheres, without their signs, to 0.09. Before it's relaxed, this state lies 3.0 meV per atom below the one without spin, and 3.2 on a finer k-mesh. DFT often gives a metal weak moments that the real one lacks, so this one's may not be real.", "The energy above the hull has no value, since the competing phases weren't searched for spins that no one atom holds, which could lower them too."]}, "run_times": {"this_property": ["r²SCAN single point with band energies, 7 runs (6 atoms, 486 k-points, spin-polarised): from 2.9 min to 8.7 min (both of those: bands at 320 k-points) on 4 vCPUs (Intel Xeon), summing to 29 min.", "BoltzTraP2, band interpolation and Boltzmann transport, 4 runs (6 atoms, 12 bands): from 11 s (110 irreducible k-points) to 14 s (637 irreducible k-points) on 4 vCPUs (AMD EPYC), summing to 49 s.", "Together these used 2.0 vCPU-hours."]}}